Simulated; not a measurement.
{"formula": "TlSbP2S6", "space_group": "P2_1", "property": "point defect", "of": {"defect": "Tl vacancy"}, "method": {"name": "DD-RSH-CAM supercell at one k-point, with the atoms held where r²SCAN+rVV10 left them after a search in PBEsol, and corrected for its size", "program": "VASP 6.6.1, with our DFT code for the band gap and the permittivities, and pydefect 0.10.1 for the correction"}, "notes": ["Charges from +1 to −3 were calculated, in a supercell of 60 atoms whose images lie 10.1 Å apart. There, at one mean-value k-point, away from Γ, VASP relaxed eleven defect structures with PBEsol, and then, with r²SCAN+rVV10, the best at each charge that the defect held. A relaxation stops, often at its first step in the second functional, once it is predicted to gain under 4 meV more in the first or 8 meV in the second, and that gain is counted. One that runs out of steps may have up to 50 meV left. The size correction (after Kumagai and Oba) uses a static permittivity of 13 to 24 by axis.", "The remaining notes are on the crystal's structure and ground state.", "The gap in r²SCAN+rVV10 is typically 20 to 30% too narrow, by our tests."], "caution": "Some of these results are doubtful; see the notes after them.", "values": {"host_band_gap_eV": 2.92, "stable_charges": null, "transition_levels": [{"charges": "0/-1", "above_valence_band_eV": null, "below_conduction_band_eV": null}, {"charges": "-1/-3", "above_valence_band_eV": null, "below_conduction_band_eV": null}]}, "structure": {"cell": {"a": 6.592, "b": 7.667, "c": 9.597, "beta": 91.13}, "sites": [["Tl", "2a", 0.1898, 0, 0.006], ["Sb", "2a", 0.3159, 0.7119, 0.4834], ["P", "2a", 0.1939, 0.2917, 0.3259], ["P", "2a", 0.3002, 0.5106, 0.1916], ["S", "2a", 0.0707, 0.7062, 0.7529], ["S", "2a", 0.0897, 0.6964, 0.2291], ["S", "2a", 0.1683, 0.4069, 0.5206], ["S", "2a", 0.3309, 0.4247, 0.0003], ["S", "2a", 0.4123, 0.1014, 0.3245], ["S", "2a", 0.441, 0.0863, 0.6991]], "relaxed_in": "r²SCAN+rVV10", "starting_structure": "a calculated one from the Materials Project"}, "ground_state": {"method": "r²SCAN+rVV10", "program": "our DFT code", "energy_above_hull_meV_per_atom": 0, "magnetic_order": "none"}, "notes_on_the_results": {"notes": ["VASP then ran DD-RSH-CAM on two of the defect's structures and on the perfect cell, with the atoms held. Those are the states that were stable in r²SCAN or might become so, and the hybrid hasn't tested any other charge. The valence-band top is the perfect cell's highest level, moved by r²SCAN's step from its k-point to the true top, and the gap of 2.9 eV is DD-RSH-CAM's by our DFT code. These values leave out spin–orbit coupling, which narrows the ground state's gap by 0.06 eV. DD-RSH-CAM's share of exact exchange falls from 100% at short range to 15% at long range, which is the inverse of the crystal's electronic permittivity, and is half way between at 0.4 Å.", "The study in r²SCAN has these doubts. At a charge of −3, but for the move of the conduction-band bottom to HSE06's, electrons are bound hardly more deeply than in the perfect crystal, if at all, and may lie on the host. So that charge isn't counted. Whether a charge more positive than −2 is stable isn't known, since that turns on an energy that this method can't give. Whether a charge more negative than −2 is stable isn't known, since that turns on an energy that this method can't give. The hybrid ran only on its structures, so a level beside a charge of −3 isn't settled here either.", "As the Fermi level rises through the gap, the defect's charge seems to go from 0 to −1, then −3. (0/−1) isn't settled: at a charge of 0, its hole might trap itself in so polar a crystal, and no distortion that would trap it was calculated. (−1/−3) isn't settled: at a charge of −2, not every starting structure settled in the search for a distortion that traps its hole. Whatever that state's energy, the charges −1 and −3 cross 2.53 eV above the valence-band top and 0.39 eV below the conduction-band bottom. The charge of −1 may not be stable at all, since the state at a charge of −2 may lie lower. It isn't known whether the defect can turn positive.", "Counting from the valence-band top, the study from r²SCAN+rVV10's energies, in HSE06's gap of 2.6 eV, has (0/−1) not settled; (−1/−3) unsettled at 2.33 eV. Not all of that study's levels are settled.", "At a charge of −1, its 9 nearest S (at first 3.21 to 3.48 Å away) move by under 0.05 Å on average, and its 3 nearest P (at first 3.71 to 3.89 Å away) move about 0.05 Å inwards. At a charge of −3, its 9 nearest S (at first 3.21 to 3.48 Å away) move by up to 0.1 Å outwards and 0.1 Å inwards, and its 3 nearest P (at first 3.71 to 3.89 Å away) move by under 0.05 Å on average, and one S and one Sb have formed a bond of 2.63 Å.", "At a charge of −3, DD-RSH-CAM leaves a force of 0.8 eV/Å, net of any in the perfect cell, on an atom, so that state might gain up to some tenths of an eV by relaxing.", "Not every starting structure settled in the search for a distortion that traps a hole at a charge of −3, so a lower state at a charge of −2 may have been missed."], "on_the_method": {"known_error": "This sort of defect wasn't checked systematically, but donors' levels deeper than 0.1 eV were 0.4 eV from measured ones on average, and anion vacancies' 0.2 eV."}}, "run_times": {"this_property": ["Our DFT code, r²SCAN DFPT permittivity and Born charges with their ground state (20 atoms, 36 k-points, further k-points of its own for the field's response): 11 min on 4 vCPUs (AMD EPYC 7R43).", "Our DFT code, RPA@r²SCAN dielectric matrix at one q-point with its ground state (20 atoms, 2 k-points, 2,023 empty bands, 150 eV screening cutoff): 2.7 min on 16 vCPUs (Intel Xeon).", "Our DFT code, DD-RSH-CAM single point (20 atoms, 24 k-points): 2.6 min on 32 vCPUs (Intel Xeon).", "Our DFT code, DD-RSH-CAM's screened stand-in single point with band energies (20 atoms, 24 k-points, bands at 3 k-points): 2.4 min on 32 vCPUs (Intel Xeon).", "Our DFT code, r²SCAN single point (20 atoms, 24 k-points): 18 s on 4 vCPUs (AMD EPYC).", "Our DFT code, r²SCAN single point (20 atoms, 80 k-points): 13 s on 16 vCPUs (AMD EPYC).", "Our DFT code, r²SCAN single point with band energies, 3 runs (20 atoms, 24 k-points): from 12 s (bands at 20 k-points) to 23 s (bands at 74 k-points) on 16 vCPUs (AMD EPYC), summing to 51 s.", "Our DFT code, HSE06 single point with band energies (20 atoms, 24 k-points, bands at 3 k-points): 1.8 min on 32 vCPUs (Intel Xeon).", "Our DFT code, r²SCAN single point with band energies (20 atoms, 36 k-points, bands at 4 k-points): 36 s on 4 vCPUs (Intel Xeon).", "Our DFT code, r²SCAN DFPT Γ-point phonons, permittivity and Born charges with their ground state (20 atoms, 36 k-points, further k-points of its own for the field's response): 67 s on 16 vCPUs (AMD EPYC).", "pydefect, finite-size charge corrections, 30 runs: 1 to 3 s each on 4 vCPUs (AMD EPYC), summing to 63 s.", "Its runs, timed or not, include those on the perfect crystal, and the semilocal search for the defect's structures."]}}